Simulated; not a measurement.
{"formula": "Zr2TaZn6", "space_group": "P6/mmm", "property": "Bader charges", "method": {"name": "r²SCAN, with Bader's analysis of the density", "program": "our DFT code", "known_error": "In our tests on over 100 crystals, our DFT code's and VASP's mean charges of an element differed by 0.01 e in the median, and by about 0.3 e at most, in perchlorates, where our DFT code's match a calculation with all the electrons."}, "notes": ["A Bader charge is not an oxidation state: in a salt it's usually smaller, and in an alloy it also counts how the atoms share the space.", "Our own script averages the atoms' charges, and gives any maximum of the density on a bond between two like atoms of a non-metal or metalloid to those atoms.", "Electrons between the atoms, as in an electride, count as an atom's unless the density has a maximum there.", "The values leave out spin–orbit coupling."], "values": {"mean_charges_e": {"Zr": 1.33, "Ta": 0.86, "Zn": -0.59}, "mean_basin_volumes_Å3": {"Zr": 15.3, "Ta": 17.4, "Zn": 16.4}}, "structure": {"cell": {"a": 7.385, "c": 3.097}, "sites": [["Zr", "2c", "1/3", "2/3", 0], ["Ta", "1a", 0, 0, 0], ["Zn", "6k", 0.3294, 0, 0.5]], "relaxed_in": "r²SCAN", "starting_structure": "a calculated one from the Alexandria database"}, "ground_state": {"method": "r²SCAN", "program": "our DFT code", "energy_above_hull_meV_per_atom": 86, "magnetic_order": "none"}, "run_times": {"this_property": ["Our DFT code, r²SCAN single point with Bader charges (9 atoms, 784 k-points): 23 s on 4 vCPUs (AMD EPYC)."]}}